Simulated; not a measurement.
{"formula": "CuS2Cl6", "space_group": "P-1", "property": "effective masses", "method": {"name": "r²SCAN+rVV10 without spin–orbit coupling or phonons, as the bare bands' conductivity masses, averaged over each edge's carriers at 300 K", "program": "The DFT code and BoltzTraP2 26.3.1"}, "notes": ["A carrier's mass is the harmonic mean over directions.", "The distance to the next band is the least at one k-point, among the states within 0.1 eV of the edge.", "The moments are held in their order, which a real crystal may have lost at 300 K. Another order, even of nearly the same energy, can halve or double a heavy mass.", "The remaining notes are on the crystal's structure and ground state.", "r²SCAN binds monovalent Cu in halides too weakly against divalent Cu and the metal, by 0.3 to 0.5 eV for each Cu atom in our tests against measurement. So it makes the real CuCl, CuBr and CuI unstable, and halides with less Cu too stable.", "A non-collinear magnetic order, of which none was calculated, may be lower.", "Without a U, the gap in r²SCAN+rVV10 of a compound with moments on an open d shell can be several times too narrow.", "r²SCAN+rVV10 can choose the wrong magnetic order, or give one to a crystal that really has none."], "caution": "Some of these results are doubtful; see the notes after them.", "structure": {"cell": {"a": 3.796, "b": 7.261, "c": 8.149, "alpha": 102.48, "beta": 103.08, "gamma": 90.13}, "sites": [["Cu", "1a", 0, 0, 0], ["S", "2i", 0.3167, 0.2335, 0.235], ["Cl", "2i", 0.079, 0.4784, 0.2104], ["Cl", "2i", 0.2355, 0.1965, 0.4627], ["Cl", "2i", 0.3216, 0.1472, 0.8615]], "relaxed_in": "r²SCAN+rVV10", "starting_structure": "a calculated one, made by putting other elements into a structure from the Materials Project or the Crystallography Open Database and relaxing it with the learned potential PET-OMat"}, "values": {"electron_mass_mₑ": 6.5, "electron_masses_by_direction_mₑ": {"at 6° from [111]": 4.0, "at 10° from [01−1]": 5.7, "at 17° from a": 28}, "electron_density_of_states_mass_mₑ": 7.2, "effective_density_of_conduction_states_at_300_K_per_cm3": 4.8e+20, "distance_to_the_next_conduction_band_of_its_spin_eV": 1.16, "hole_mass_mₑ": 4.1, "hole_masses_by_direction_mₑ": {"at 2° from [111]": 1.7, "at 22° from [11−1]": 12, "at 26° from [1−10]": 18}, "hole_density_of_states_mass_mₑ": 7.5, "effective_density_of_valence_states_at_300_K_per_cm3": 5.1e+20, "distance_to_the_next_valence_band_of_its_spin_eV": 0.47}, "ground_state": {"method": "r²SCAN+rVV10", "program": "dft", "energy_above_hull_meV_per_atom": 28, "magnetic_order": "antiferromagnetic"}, "notes_on_the_results": {"notes": ["The gap of these bands, 0.78 eV, is well under HSE06's, 2.08, but HSE06 can overstate the gaps of such compounds, so either may be the nearer.", "The magnetic cell is twice as large as the crystal's primitive cell. That folds the bands, so the next band can be the same one, brought from another wavevector."], "on_the_method": {"known_error": "We have no test on magnets or on bands as narrow as its electrons' and holes', whose masses depend strongly on the functional, and whose real carriers often hop as small polarons."}}, "run_times": {"this_property": ["r²SCAN+rVV10 single point with band energies, 5 runs (18 atoms, 96 k-points, spin-polarised): from 21 s (bands at 2 k-points) to 59 s (bands at 320 k-points) on 16 vCPUs, summing to 3.5 min.", "BoltzTraP2, band interpolation and Boltzmann transport (18 atoms, 4 bands, 348 irreducible k-points): 3 s on 4 vCPUs (AMD EPYC).", "Together these used 55 vCPU-minutes."]}}